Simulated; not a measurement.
{"formula": "LaMnSe3", "space_group": "Pnma", "property": "electric field gradients and quadrupole couplings", "method": {"name": "r²SCAN", "program": "dft", "known_error": "In our tests on 74 crystals, none a known magnet or with a U, 83 quadrupole couplings lay typically 10% from the measured ones, but small ones can be far off, and in four salts with nearly degenerate d orbitals Fe's Mössbauer splittings were mostly 1.6 to 3 times too large."}, "notes": ["The gradients are for atoms at rest. Vzz is the tensor's principal value of largest size. A coupling is the size of eQVzz/h, for the isotope's tabulated quadrupole moment Q (Stone, IAEA, INDC(NDS)-0833, 2021). A site's number counts its element's sites in the structure's order.", "The gradients are those of the magnetic state, whose order, uneven filling of the orbitals or slight distortion can give a site a gradient or an asymmetry that the structure's symmetry forbids. Where it makes a site's atoms differ, the largest is given. An NQR line leaves out the hyperfine field of that order, which would split it.", "The remaining notes are on the crystal's structure and ground state.", "Without a U, r²SCAN can turn an insulating sulfide or selenide with moments into a metal, as r²SCAN did GaV₄S₈ in our tests, though most such metals had no gap in HSE06 either.", "r²SCAN can give a metal moments that are too large, or that the real one lacks, and can choose the wrong order."], "caution": "Some of these results are doubtful; see the notes after them.", "values": {"sites": {"La": {"Vzz_1e21_V_per_m2": -2.44, "asymmetry": 0.0, "isotope": "139La", "quadrupole_coupling_size_MHz": 12.2, "highest_NQR_line_MHz": 2.61}, "Mn": {"Vzz_1e21_V_per_m2": 1.81, "asymmetry": 0.66, "Vzz_axis": "at 82° to its shortest bond (to Se)", "isotope": "55Mn", "quadrupole_coupling_size_MHz": 14.4, "highest_NQR_line_MHz": 4.04}, "Se1": {"Vzz_1e21_V_per_m2": 7.82, "asymmetry": 0.84}, "Se2": {"Vzz_1e21_V_per_m2": -10.2, "asymmetry": 0.32}, "Se3": {"Vzz_1e21_V_per_m2": 2.81, "asymmetry": 0.33}}}, "structure": {"cell": {"a": 8.207, "b": 4.077, "c": 13.888}, "sites": [["La", "4c", 0.095, 0.25, 0.1712], ["Mn", "4c", 0.3411, 0.25, 0.946], ["Se", "4c", 0.1917, 0.25, 0.7863], ["Se", "4c", 0.3461, 0.25, 0.5055], ["Se", "4c", 0.4808, 0.25, 0.1105]], "relaxed_in": "r²SCAN", "starting_structure": "a calculated one from the Open Quantum Materials Database"}, "ground_state": {"method": "r²SCAN", "program": "dft", "energy_above_hull_meV_per_atom": 42, "magnetic_order": "ferromagnetic"}, "notes_on_the_results": {"notes": ["By Löwdin's projections, Mn's d orbitals hold 5.36 electrons, and dxy + dx²−y² − (dxz + dyz)/2 − dz² is +0.02, with z along the axis of Vzz. These counts move charge from anions to cations, so they compare only between sites with like neighbours, and to about 0.03 electron. A positive imbalance makes Vzz more positive, but uneven p orbitals, which aren't counted, often outweigh it.", "At La, Se1, Se2 and Se3, a coarser mesh of k-points may change the gradient by up to a quarter, or by 0.04 × 10²¹ V/m² where it is small.", "Where the asymmetry is near 1, Vzz's sign and axis say little."]}, "run_times": {"this_property": ["r²SCAN single point with electric field gradients, 2 runs (20 atoms, spin-polarised): 1.8 min (210 k-points) and 3.0 min (384 k-points) on 16 vCPUs (AMD EPYC).", "r²SCAN single point (20 atoms, 210 k-points, spin-polarised): 2.9 min on 16 vCPUs (AMD EPYC).", "Together these used 2.1 vCPU-hours."]}}